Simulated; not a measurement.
{"material": "amorphous SiO₂/largely crystalline HfO₂ with an oxide layer of 75% B and 25% La", "family": "dipole layers between amorphous silica and largely crystalline hafnia", "design": {"dopant": "B", "codopant": "La", "share": 25}, "added_cations_1e14_per_cm2": {"B": 5.44, "La": 1.81}, "method": "Learned potentials made this structure. NEP89 quenched the two films, and PET-MAD relaxed them, and then, with every mass set to 25 u, melted the middle of the stack at 5000 K, held it at 3200 K for 4.5 ps, cooled it to 1400 K in 9 ps and then to 100 K, and relaxed it. r²SCAN at 500 eV (PAW, Γ point, dipole correction) then relaxed it for up to 12 steps, towards 0.12 eV/Å. Atoms tagged 0 stayed where the potentials put them, and those tagged 2 moved as one body. The undoped stacks' and crystalline oxides' values were calculated beforehand in the DFT code, with the same PAW files. A threshold shift is the vacuum step of a blank, which is the same stack with a layer of HfO₂, less this stack's.", "check_against_measurements": "This method missed its check: for six elements, differences between mean shifts were 0.32 V off, where 0.25 was allowed and predicting no change gives 0.44. That supports a large change's direction, and not its size. The other quantities are unchecked.", "limits": "There is no silicon channel, gate metal or fixed charge, and the layer was put at the interface by hand. The potentials have no explicit long-range electrostatics. PET-MAD's energies favour large dipoles more than r²SCAN's do, so it probably exaggerates differences between layers. The slab's free faces can set its gap. The melt's height is fixed by an assumed volume for each oxide, which the added thickness mostly repeats.", "note": "This is one small glass. Its step scatters from glass to glass by 0.6 to 1.2 V, depending on the layer, so only the mean of many is a prediction. A state's shares are as the DFT code divides it among the atoms, and another division would give other shares.", "zero_of_the_shifts": "The blank only adds HfO₂ to HfO₂, which should shift nothing, yet its vacuum step lies 0.26 ± 0.05 V from that of the stack with no layer, for an unknown cause. So the zero of these shifts is unsure by about that much, and those from the blank were mostly more negative than the measured ones.", "threshold_shift_of_all_cells_V": {"mean": -0.348, "standard_error": 0.078, "cells": 126, "mean_from_the_stack_with_no_layer": -0.085}, "r2SCAN": {"vacuum_step_hafnia_less_silica_eV": -1.216, "slab_gap_eV": 4.311, "highest_filled_state_shares": {"O": 0.96, "Si": 0.0, "Hf": 0.03, "B": 0.0, "La": 0.0}, "lowest_empty_state_shares": {"O": 0.4, "Si": 0.0, "Hf": 0.58, "B": 0.0, "La": 0.02}, "threshold_shift_V": -0.355, "largest_force_left_eV_per_angstrom": 0.196, "dopants": {"B": {"effective_coordination_number": 2.82, "oxygen_bond_angstrom": 1.349, "share_of_its_oxygens_on_Si": 0.47, "share_of_its_oxygens_on_Hf": 0.41}, "La": {"effective_coordination_number": 5.37, "oxygen_bond_angstrom": 2.408, "share_of_its_oxygens_on_Si": 0.29, "share_of_its_oxygens_on_Hf": 0.57}}, "Si_O_Si_bridges": 42, "oxygens_on_one_Si": 12, "O_O_bonds": 0}, "structure_from_the_learned_potentials": {"cell_angstrom": [10.5, 10.5, 29.0], "elements": "O Si Si O O Si Si O O Si O O O O O O Si Si O O O O O Si O O O O O Si O O Si Si Si O O O O O Si O Si O O Si O Si O O O O O O Si Si Si O Si O Si O O O O O Si Si Si O O O O O O O Hf O O Hf Hf O Hf O Hf O O Hf O O O Hf O O Hf O Hf O O Hf O O O O Hf O O O Hf Hf O O O Hf O Hf O Hf O O O Hf O Hf O Hf O O O Hf O O Hf O O Hf O Hf O O O Hf O O B O La O O B B B O O O O B La O B O O O O", "tags": "01110110100100100000110011110000010110001101001101000110001101001101100012212112121121211212222111121122221221122221211121122112121112212211212211111111111111111111", "positions_angstrom": [[3.617, 1.126, 7.455], [10.299, 3.617, 11.579], [8.207, 0.38, 12.096], [8.777, 0.806, 10.623], [2.63, 7.328, 5.629], [6.909, 5.89, 11.786], [1.541, 1.263, 10.662], [6.095, 4.151, 5.866], [7.5, 6.618, 13.087], [1.507, 3.139, 6.251], [9.418, 0.23, 6.082], [10.221, 6.987, 11.296], [2.141, 4.634, 6.012], [0.182, 6.115, 6.074], [6.314, 2.823, 10.168], [10.441, 2.784, 5.919], [6.279, 2.517, 6.056], [1.749, 6.162, 6.405], [7.219, 9.412, 6.934], [8.988, 1.961, 8.005], [1.984, 8.163, 10.154], [9.308, 0.327, 13.344], [2.459, 2.173, 5.355], [8.832, 9.543, 7.035], [6.491, 4.364, 12.206], [4.298, 8.977, 10.734], [5.652, 6.72, 11.144], [8.738, 3.228, 11.497], [9.32, 8.074, 6.639], [2.61, 7.685, 8.724], [4.846, 8.746, 6.396], [6.202, 2.205, 7.655], [6.778, 5.261, 6.856], [9.785, 9.647, 16.773], [9.443, 6.507, 7.01], [0.552, 1.014, 9.428], [7.075, 1.601, 12.408], [1.699, 2.822, 7.846], [9.465, 6.393, 8.642], [7.808, 2.2, 5.604], [0.203, 7.224, 12.831], [10.472, 4.608, 10.295], [3.26, 8.761, 6.172], [10.476, 8.799, 13.1], [5.09, 1.649, 5.339], [9.194, 1.832, 6.381], [2.92, 1.746, 9.986], [2.742, 9.041, 11.298], [9.324, 9.931, 8.534], [8.042, 5.792, 10.654], [3.969, 6.852, 9.038], [2.619, 8.9, 7.65], [6.53, 4.688, 8.356], [7.352, 9.552, 12.094], [7.134, 3.007, 11.562], [3.077, 2.262, 8.482], [6.088, 8.315, 7.302], [6.265, 6.781, 6.811], [9.585, 5.977, 10.196], [0.843, 2.376, 11.591], [3.602, 1.123, 5.824], [1.914, 10.406, 11.447], [8.343, 5.433, 6.512], [1.749, 6.509, 8.012], [10.121, 8.293, 17.646], [6.134, 4.512, 18.107], [5.746, 3.326, 8.733], [9.474, 0.883, 9.172], [5.026, 7.668, 10.01], [5.972, 8.356, 8.934], [3.092, 10.142, 5.322], [4.138, 3.494, 8.582], [6.394, 2.916, 20.091], [0.065, 7.995, 21.655], [0.114, 9.746, 23.61], [9.157, 6.045, 19.76], [1.48, 9.745, 22.135], [2.417, 8.335, 17.468], [10.438, 9.772, 15.258], [6.728, 2.738, 22.153], [2.335, 10.012, 18.481], [5.317, 0.993, 21.665], [2.391, 6.46, 18.095], [3.593, 3.343, 19.076], [9.32, 4.489, 23.245], [5.517, 7.779, 17.563], [8.172, 9.742, 23.675], [7.76, 4.5, 19.362], [2.432, 1.52, 18.193], [7.84, 4.488, 21.866], [7.469, 6.635, 15.516], [6.728, 6.239, 22.153], [2.915, 9.743, 23.669], [8.174, 6.242, 23.675], [1.479, 2.744, 22.132], [8.82, 4.61, 17.695], [5.85, 0.946, 19.52], [3.854, 6.517, 19.583], [7.054, 2.71, 16.071], [6.732, 9.74, 22.148], [9.228, 3.054, 19.733], [5.244, 1.222, 17.696], [5.358, 2.738, 23.625], [5.313, 4.488, 21.667], [1.478, 6.245, 22.134], [2.594, 7.995, 21.851], [1.23, 9.512, 19.977], [7.843, 7.99, 21.861], [9.318, 7.991, 23.245], [5.069, 6.757, 15.889], [6.468, 6.149, 20.057], [5.314, 7.984, 21.666], [8.173, 2.738, 23.678], [9.32, 0.992, 23.244], [5.359, 6.237, 23.626], [5.277, 8.105, 19.458], [0.063, 4.494, 21.653], [6.876, 0.827, 16.515], [9.045, 4.294, 14.676], [9.076, 9.597, 20.015], [0.116, 2.744, 23.61], [0.138, 4.584, 19.334], [6.513, 9.616, 20.058], [4.061, 4.492, 23.247], [5.358, 9.741, 23.616], [4.856, 4.782, 19.624], [5.678, 4.907, 15.403], [2.597, 0.992, 21.849], [1.2, 6.374, 19.896], [4.062, 7.991, 23.247], [7.684, 1.047, 18.649], [3.439, 7.175, 14.723], [9.491, 0.93, 19.495], [2.593, 4.497, 21.851], [0.114, 6.242, 23.611], [7.688, 4.609, 16.032], [0.068, 0.998, 21.653], [4.063, 0.991, 23.245], [3.206, 2.886, 14.53], [4.1, 9.807, 19.354], [7.845, 0.991, 21.858], [10.026, 7.939, 19.631], [2.916, 2.744, 23.662], [2.916, 6.245, 23.666], [2.456, 2.56, 19.047], [0.123, 4.411, 12.93], [4.47, 3.266, 16.464], [8.227, 9.874, 16.5], [9.947, 6.381, 13.993], [2.788, 7.505, 13.613], [3.563, 2.146, 13.574], [7.059, 7.095, 14.298], [5.952, 7.9, 14.337], [3.942, 1.372, 12.665], [3.117, 8.663, 12.863], [10.427, 0.332, 17.782], [10.05, 9.804, 13.927], [5.393, 9.959, 13.166], [5.628, 0.409, 15.122], [9.862, 5.015, 13.905], [1.766, 6.813, 13.016], [3.798, 5.547, 17.08], [1.19, 4.906, 17.743], [1.403, 2.882, 19.897]]}, "structure_after_r2SCAN": {"cell_angstrom": [10.5, 10.5, 29.0], "elements": "O Si Si O O Si Si O O Si O O O O O O Si Si O O O O O Si O O O O O Si O O Si Si Si O O O O O Si O Si O O Si O Si O O O O O O Si Si Si O Si O Si O O O O O Si Si Si O O O O O O O Hf O O Hf Hf O Hf O Hf O O Hf O O O Hf O O Hf O Hf O O Hf O O O O Hf O O O Hf Hf O O O Hf O Hf O Hf O O O Hf O Hf O Hf O O O Hf O O Hf O O Hf O Hf O O O Hf O O B O La O O B B B O O O O B La O B O O O O", "tags": "01110110100100100000110011110000010110001101001101000110001101001101100012212112121121211212222111121122221221122221211121122112121112212211212211111111111111111111", "positions_angstrom": [[3.617, 1.126, 7.455], [10.2, 3.695, 11.692], [7.997, 0.443, 12.03], [8.432, 0.788, 10.5], [2.63, 7.328, 5.629], [6.789, 5.98, 11.821], [1.476, 1.367, 10.731], [6.095, 4.151, 5.866], [7.123, 6.787, 13.159], [1.507, 3.139, 6.251], [9.418, 0.23, 6.082], [10.066, 7.248, 11.259], [2.141, 4.634, 6.012], [0.182, 6.115, 6.074], [6.246, 2.859, 10.186], [10.441, 2.784, 5.919], [6.279, 2.517, 6.056], [1.749, 6.162, 6.405], [7.219, 9.412, 6.934], [8.988, 1.961, 8.005], [1.905, 8.165, 10.114], [9.228, 0.505, 13.108], [2.459, 2.173, 5.355], [8.832, 9.543, 7.035], [6.467, 4.432, 12.223], [4.202, 9.02, 10.672], [5.531, 6.72, 11.113], [8.685, 3.21, 11.389], [9.32, 8.074, 6.639], [2.61, 7.685, 8.724], [4.846, 8.746, 6.396], [6.202, 2.205, 7.655], [6.778, 5.261, 6.856], [9.174, 10.204, 16.576], [9.443, 6.507, 7.01], [0.378, 1.107, 9.609], [6.935, 1.698, 12.421], [1.699, 2.822, 7.846], [9.465, 6.393, 8.642], [7.808, 2.2, 5.604], [-0.044, 7.378, 12.832], [10.438, 4.789, 10.505], [3.26, 8.761, 6.172], [10.342, 8.932, 13.228], [5.09, 1.649, 5.339], [9.194, 1.832, 6.381], [2.84, 1.746, 9.966], [2.638, 9.069, 11.232], [9.324, 9.931, 8.534], [7.983, 5.917, 10.743], [3.969, 6.852, 9.038], [2.619, 8.9, 7.65], [6.53, 4.688, 8.356], [7.123, 9.641, 12.188], [7.078, 3.08, 11.557], [3.077, 2.262, 8.482], [6.088, 8.315, 7.302], [6.265, 6.781, 6.811], [9.514, 6.108, 10.237], [0.853, 2.534, 11.67], [3.602, 1.123, 5.824], [1.869, 10.461, 11.446], [8.343, 5.433, 6.512], [1.749, 6.509, 8.012], [9.428, 8.852, 17.459], [5.568, 5.105, 17.797], [5.746, 3.326, 8.733], [9.354, 0.886, 9.193], [4.985, 7.711, 9.998], [5.972, 8.356, 8.934], [3.092, 10.142, 5.322], [4.138, 3.494, 8.582], [5.611, 3.578, 19.853], [-0.814, 8.67, 21.414], [-0.765, 10.422, 23.369], [8.344, 6.663, 19.511], [0.601, 10.42, 21.894], [1.761, 9.016, 17.384], [10.075, 10.193, 15.209], [5.85, 3.413, 21.913], [1.398, 10.762, 18.216], [4.438, 1.668, 21.424], [1.621, 7.123, 17.924], [2.974, 3.826, 19.026], [8.441, 5.164, 23.005], [4.821, 8.427, 17.507], [7.293, 10.417, 23.435], [7.005, 5.082, 19.231], [1.658, 2.273, 17.877], [6.961, 5.163, 21.626], [6.863, 7.006, 15.545], [5.85, 6.914, 21.912], [2.036, 10.418, 23.429], [7.295, 6.917, 23.434], [0.6, 3.419, 21.892], [8.213, 5.029, 17.58], [4.96, 1.666, 19.287], [2.993, 7.221, 19.478], [6.277, 3.095, 15.748], [5.853, 10.415, 21.908], [8.456, 3.613, 19.615], [4.458, 1.83, 17.419], [4.48, 3.413, 23.385], [4.434, 5.163, 21.426], [0.599, 6.92, 21.894], [1.716, 8.67, 21.61], [0.371, 10.271, 19.765], [6.964, 8.665, 21.621], [8.44, 8.666, 23.004], [4.597, 7.228, 15.907], [5.66, 6.709, 19.829], [4.435, 8.659, 21.426], [7.294, 3.413, 23.438], [8.442, 1.667, 23.003], [4.48, 6.912, 23.385], [4.225, 8.937, 19.286], [-0.816, 5.168, 21.413], [6.155, 1.273, 16.364], [8.486, 4.599, 14.701], [8.194, 10.196, 19.752], [-0.763, 3.419, 23.37], [-0.648, 5.175, 19.025], [5.594, 10.322, 19.832], [3.183, 5.167, 23.007], [4.479, 10.416, 23.376], [4.091, 5.533, 19.219], [4.983, 5.358, 15.268], [1.718, 1.668, 21.608], [0.355, 7.044, 19.612], [3.183, 8.666, 23.007], [6.866, 1.639, 18.424], [2.884, 7.557, 14.901], [8.671, 1.526, 19.314], [1.714, 5.172, 21.611], [-0.764, 6.917, 23.371], [7.008, 4.942, 15.952], [-0.811, 1.673, 21.413], [3.184, 1.666, 23.005], [2.617, 3.144, 14.306], [3.183, 10.666, 19.153], [6.966, 1.666, 21.618], [9.153, 8.532, 19.421], [2.037, 3.418, 23.421], [2.037, 6.92, 23.426], [1.749, 3.218, 18.845], [-0.236, 4.354, 13.147], [3.675, 3.769, 16.289], [7.668, 10.482, 16.156], [9.598, 6.499, 13.869], [2.454, 7.682, 13.645], [3.169, 2.478, 13.388], [6.537, 7.359, 14.251], [5.422, 8.143, 14.176], [3.74, 1.788, 12.518], [2.961, 8.662, 12.784], [9.732, 0.918, 17.597], [9.855, 10.039, 13.862], [5.083, 10.268, 13.039], [4.968, 0.549, 15.047], [9.438, 5.136, 13.938], [1.493, 6.908, 13.058], [3.245, 6.058, 17.267], [0.528, 5.516, 17.507], [0.656, 3.557, 19.642]]}, "run_times": ["melt and quench of 2 cells with the learned potential PET-MAD, 64 runs (164 atoms): 2,804 to 8,060 s each on 4 vCPUs (AMD EPYC, Intel Xeon).", "r²SCAN relaxation, 128 runs (164 atoms): 140 to 1,223 s each on 16 vCPUs (AMD EPYC, Intel Xeon).", "HSE06 single point, 4 runs (164 atoms): 433 to 554 s each on 16 vCPUs (AMD EPYC)."]}